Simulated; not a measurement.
{"formula": "BaBe2As2", "space_group": "I4/mmm", "property": "relaxed structure and formation energy", "method": {"name": "r²SCAN", "program": "dft", "known_error": "On compounds other than oxides and halides in our tests, it missed measured formation enthalpies by 0.06 eV per atom and volumes by 1.6% on average. Its competing phases and elements may have used any of our builds. Put on one zero, their energies agreed within 0.13 meV per atom in nine of ten, but about one magnetic run in fifty ended in another state."}, "notes": ["A learned potential took the relaxation's first steps, and DFT finished it. No distortion of lower symmetry was looked for, except any that an order of spins or orbitals brings, so the crystal may be unstable against one.", "The hull is built from a list of measured and predicted phases of these elements, in the same method. Most of those were relaxed by a learned potential and then loosely by DFT, which in a few left the potential's cell as it was.", "The formation energy is relative to bcc Ba, hcp Be and black As (not its usual form)."], "caution": "Some of these results are doubtful; see the notes after them.", "structure": {"cell": {"a": 3.869, "c": 13.232}, "sites": [["Ba", "2a", 0, 0, 0], ["Be", "4d", 0, 0.5, 0.25], ["As", "4e", 0, 0, 0.349]], "relaxed_in": "r²SCAN", "before_relaxation": {"source": "a calculated one from the Open Quantum Materials Database", "space_group": "I4/mmm", "cell": {"a": 3.89, "c": 13.28}, "sites": [["Ba", "2a", 0, 0, 0], ["Be", "4d", 0, 0.5, 0.25], ["As", "4e", 0, 0, 0.3491]]}}, "values": {"formation_energy_eV_per_atom": -0.779, "energy_above_hull_meV_per_atom": 0, "cohesive_energy_eV_per_atom": 3.85, "band_gap_eV": 0.41, "gap_is_direct": false, "least_direct_gap_eV": 0.53, "density_g_per_cm3": 5.12, "volume_Å3_per_atom": 19.81, "magnetic_order": "none", "dimensions_of_bonding": 3, "is_polar": false, "nearest_neighbours_Å": {"Be–As": 2.34, "Ba–As": 3.39}, "neighbours": {"Ba": "8 As at 3.39 Å [BaAs₈ cube]", "Be": "4 As at 2.34 Å [BeAs₄ tetrahedron]", "As": "4 Be at 2.34 Å and 4 Ba at 3.39 Å"}, "shortest_distances_of_other_pairs_Å": {"Be–Be": 2.74, "Ba–Be": 3.83, "Ba–Ba": 3.87}, "lowest_mixture_of_other_formulas": [{"formula": "BaBe3As3", "space_group": "Pm-3n", "share_of_atoms": 0.7, "formation_energy_eV_per_atom": -0.612, "structure_is_from": "Alexandria"}, {"formula": "Ba2BeAs2", "space_group": "Ibam", "share_of_atoms": 0.25, "formation_energy_eV_per_atom": -1.096, "structure_is_by_analogy": true}, {"formula": "Be", "share_of_atoms": 0.05}], "energy_above_that_mixture_meV_per_atom": -76}, "notes_on_the_results": {"notes": ["With a gap as narrow as this crystal's, r²SCAN can put the wrong valley lowest, as it does in Ge.", "Through its 8 As, Ba shares faces with 4 Ba, edges with 4 Ba and 8 Be, and corners with 16 Be. Through its 4 As, Be shares edges with 4 Ba and 4 Be, and corners with 8 Ba and 4 Be (Be–As–Be 112°).", "Another structure of this formula, one built by analogy with a form of BaZn₂As₂, in space group Pnma, lies 62 meV per atom above the crystal.", "The relaxed crystal is itself among the listed phases, one from OQMD.", "No moments survive from a start with parallel spins.", "The band gap is indirect, from Γ to the zone-boundary point k = (0, 0, 1). The least direct gap lies at Γ. Here k is in the reciprocal axes of the conventional cell.", "In r²SCAN, a gap as narrow as this crystal's is often half the real one, or less."]}, "run_times": {"relaxation_and_ground_state": ["The learned potential PET-MAD, first guess at the structure, which DFT may not use (5 atoms): 11 s on 4 vCPUs (Intel Xeon).", "r²SCAN single point, 2 runs (5 atoms): 7 s (400 k-points) and 9 s (100 k-points, spin-polarised) on 4 vCPUs (Intel Xeon).", "r²SCAN relaxation (5 atoms, 243 k-points, 6 steps): 10 s on 4 vCPUs (Intel Xeon).", "r²SCAN single point with band energies, 4 runs (5 atoms, 243 k-points): from 5 s (bands at 4 k-points) to 11 s (bands at 127 k-points) on 4 vCPUs (Intel Xeon), summing to 28 s.", "Together these used 4.3 vCPU-minutes."]}}